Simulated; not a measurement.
{"formula": "SnMo6Se8", "space_group": "R-3", "property": "electric field gradients and quadrupole couplings", "method": {"name": "r²SCAN", "program": "dft", "known_error": "In our tests on 74 crystals, 83 quadrupole couplings of various elements lay typically 10% from the measured ones, and within 25% four times in five, though small ones can be far off."}, "notes": ["The gradients are for atoms at rest. Vzz is the tensor's principal value of largest size. A coupling is the size of eQVzz/h, for the isotope's tabulated quadrupole moment Q (Stone, IAEA, INDC(NDS)-0833, 2021). A site's number counts its element's sites in the structure's order.", "Spin–orbit coupling is left out, which can move the gradients at and beside Sn. In our tests it moved some heavy elements' by next to nothing, and Bi's in Bi₂Se₃ by over half."], "caution": "Some of these results are doubtful; see the notes after them.", "structure": {"cell": {"a": 9.626, "c": 11.942}, "sites": [["Sn", "3a", 0, 0, 0], ["Mo", "18f", 0.0144, 0.1664, 0.4074], ["Se", "6c", 0, 0, 0.2406], ["Se", "18f", 0.0031, 0.3725, 0.2512]], "relaxed_in": "r²SCAN", "starting_structure": "a calculated one from the Materials Project"}, "values": {"sites": {"Sn": {"Vzz_1e21_V_per_m2": -8.1, "asymmetry": 0.0}, "Mo": {"Vzz_1e21_V_per_m2": -2.66, "asymmetry": 0.86, "Vzz_axis": "at 29° to its shortest bond (to Se)", "isotope": "95Mo", "quadrupole_coupling_size_MHz": 1.42, "highest_NQR_line_MHz": 0.383}, "Se1": {"Vzz_1e21_V_per_m2": 5.53, "asymmetry": 0.0}, "Se2": {"Vzz_1e21_V_per_m2": -8.95, "asymmetry": 0.2}}}, "ground_state": {"method": "r²SCAN", "program": "dft", "energy_above_hull_meV_per_atom": 28, "magnetic_order": "none"}, "notes_on_the_results": {"notes": ["By Löwdin's projections, Mo's d orbitals hold 5.22 electrons, and dxy + dx²−y² − (dxz + dyz)/2 − dz² is −0.02, with z along the axis of Vzz. These counts move charge from anions to cations, so they compare only between sites with like neighbours, and to about 0.03 electron. A positive imbalance makes Vzz more positive, but uneven p orbitals, which aren't counted, often outweigh it.", "At Sn, Se1 and Se2, a coarser mesh of k-points may change the gradient by up to a quarter, or by 0.04 × 10²¹ V/m² where it is small.", "Where the asymmetry is near 1, Vzz's sign and axis say little.", "The remaining notes are on the crystal's structure and ground state.", "The ground state's Fermi level lies about 0.3 eV below a gap of about 0.9 eV, with 2 holes between them for every 15 atoms."]}, "run_times": {"this_property": ["r²SCAN single point with electric field gradients, 2 runs (15 atoms): 9 s (250 k-points) and 19 s (648 k-points) on 16 vCPUs (AMD EPYC).", "r²SCAN single point (15 atoms, 250 k-points): 16 s on 16 vCPUs (AMD EPYC).", "Together these used 12 vCPU-minutes."]}}